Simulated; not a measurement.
{"formula": "CsCdP3O9", "space_group": "Pnma", "property": "effective masses", "method": {"name": "r²SCAN without spin–orbit coupling or phonons, as the bare bands' conductivity masses, averaged over each edge's carriers at 300 K", "program": "The DFT code and BoltzTraP2 26.3.1", "known_error": "In our tests against HSE06 with spin–orbit coupling, r²SCAN's mean masses were 8% off for the electrons of 12 semiconductors and 13% off for the holes of nine, which were mostly too light."}, "notes": ["A carrier's mass is the harmonic mean over directions.", "The distance to the next band is the least at one k-point, among the states within 0.1 eV of the edge.", "Values are capped at 50 mₑ. A heavier mass is only rough, and the interpolation's noise can make it far too light.", "Coordinates of k are in the reciprocal axes of the conventional cell.", "The remaining notes are on the crystal's structure and ground state.", "The gap in r²SCAN is typically 20 to 30% too narrow, by our tests."], "values": {"electron_mass_mₑ": 0.53, "electron_masses_by_direction_mₑ": {"along b": 0.51, "along c": 0.52, "along a": 0.57}, "electron_density_of_states_mass_mₑ": 0.53, "effective_density_of_conduction_states_at_300_K_per_cm3": 9.6e+18, "conduction_bottom_at": "Γ", "distance_to_the_next_conduction_band_eV": 0.75, "hole_mass_mₑ": 2.8, "hole_masses_by_direction_mₑ": {"along b": 1.2, "along a": 3.7, "along c": "over 50"}, "hole_density_of_states_mass_mₑ": 5.4, "effective_density_of_valence_states_at_300_K_per_cm3": 3.1e+20, "valence_top_at": "zone-boundary point k = (0, 0.5, 0.5)", "distance_to_the_next_valence_band_eV": 0.0}, "structure": {"cell": {"a": 9.622, "b": 7.533, "c": 12.69}, "sites": [["Cs", "4c", 0.1141, 0.25, 0.0838], ["Cd", "4c", 0.4857, 0.25, 0.7212], ["P", "4c", 0.2042, 0.25, 0.5412], ["P", "8d", 0.2479, 0.0517, 0.3506], ["O", "4c", 0.0966, 0.25, 0.6237], ["O", "4c", 0.293, 0.25, 0.3159], ["O", "4c", 0.3553, 0.25, 0.5681], ["O", "8d", 0.121, 0.049, 0.8679], ["O", "8d", 0.1431, 0.5143, 0.2744], ["O", "8d", 0.1735, 0.0852, 0.4624]], "relaxed_in": "r²SCAN", "starting_structure": "a measured one from the Crystallography Open Database"}, "ground_state": {"method": "r²SCAN", "program": "dft", "energy_above_hull_meV_per_atom": 0, "magnetic_order": "none"}, "notes_on_the_results": {"notes": ["Holes, whose edge lies at the zone-boundary point k = (0, 0.5, 0.5): 1.23 mₑ along b, 3.71 along a and 220 along c, with a harmonic mean of 2.76. Their density-of-states mass, with all bands and valleys, is 5.37 mₑ. Two bands meet at the edge, to within 5 meV."]}, "run_times": {"this_property": ["r²SCAN single point with band energies, 7 runs (56 atoms, 12 k-points): from 13 s (bands at 1 k-point) to 4.0 min (bands at 320 k-points) on 16 vCPUs (AMD EPYC), summing to 9.8 min.", "BoltzTraP2, band interpolation and Boltzmann transport (56 atoms, 14 bands, 380 irreducible k-points): 9 s on 4 vCPUs (AMD EPYC).", "Together these used 2.6 vCPU-hours."]}}